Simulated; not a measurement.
{"formula": "LaPdIn6", "space_group": "P4/mmm", "property": "plasma frequency and Fermi velocity", "method": {"name": "r²SCAN", "program": "The DFT code and BoltzTraP2 26.3.1", "known_error": "In our tests on 28 metals, its plasma frequencies missed the measured ones by 13% in the median and were mostly too high, most of all in the magnets Fe and FeSn, at 1.7 and 2.6 times the measured."}, "notes": ["BoltzTraP2 interpolated the bands from 660 irreducible k-points. The sums over the Fermi surface are at 300 K, without spin–orbit coupling. The plasma frequency is Drude's, unscreened. All electrons are taken to have one mean free path λ, which isn't calculated. Correlations that make electrons heavier are left out."], "structure": {"cell": {"a": 4.705, "c": 9.108}, "sites": [["La", "1a", 0, 0, 0], ["Pd", "1b", 0, 0, 0.5], ["In", "2h", 0.5, 0.5, 0.1477], ["In", "4i", 0, 0.5, 0.3351]], "relaxed_in": "r²SCAN", "starting_structure": "a calculated one from the Alexandria database"}, "values": {"plasma_frequency_eV": 4.35, "rms_fermi_velocity_1e5_m_per_s": 7.64, "resistivity_times_mean_free_path_1e-16_ohm_m2": 21.4, "lowest_plasma_frequency_eV": 3.36, "highest_plasma_frequency_eV": 4.77, "resistivity_times_mean_free_path_along_best_axis_1e-16_ohm_m2": 18.4, "resistivity_times_mean_free_path_along_worst_axis_1e-16_ohm_m2": 32.2}, "ground_state": {"method": "r²SCAN", "program": "dft", "energy_above_hull_meV_per_atom": 45, "magnetic_order": "none"}, "notes_on_the_results": {"notes": ["The plasma frequency is 4.77 eV in the ab plane and 3.36 along c, with a root mean square of 4.35. On their own k-mesh, these sums have 0.31 states per eV and atom at the Fermi level.", "The resistivity times λ is 18.4 × 10⁻¹⁶ Ω m² in the ab plane and 32.2 along c, with a harmonic mean of 21.4."]}, "run_times": {"this_property": ["r²SCAN single point with band energies, 2 runs (8 atoms, 216 k-points): 22 s (bands at 50 k-points) and 30 s (bands at 108 k-points) on 4 vCPUs (Intel Xeon).", "r²SCAN single point with band energies, 5 runs (8 atoms, 216 k-points): from 8 s (bands at 256 k-points) to 16 s (bands at 320 k-points) on 16 vCPUs (AMD EPYC), summing to 59 s.", "BoltzTraP2, band interpolation and Boltzmann transport, 4 runs (8 atoms): from 6 s (5 bands, 108 irreducible k-points) to 8 s (5 bands, 660 irreducible k-points) on 4 vCPUs (AMD EPYC), summing to 28 s.", "Together these used 21 vCPU-minutes."]}}